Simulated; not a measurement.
{"formula": "C11H7ClFN3O", "space_group": "Cc", "property": "relaxed structure and formation energy", "method": {"name": "r²SCAN+rVV10", "program": "dft", "known_error": "On molecular and organic crystals with hydrogen in our tests, none with a Hubbard U, it put 14 formation energies 0.1 eV per atom below their measured enthalpies, and made volumes 5% too small, on average. Its competing phases and elements may have used any of our builds. Put on one zero, their energies agreed within 0.13 meV per atom in nine of ten, but about one magnetic run in fifty ended in another state."}, "notes": ["The hull is built from a list of measured and predicted phases of these elements, in the same method. Most of those were relaxed by a learned potential and then loosely by DFT, which in a few left the potential's cell as it was.", "The formation energy leaves out zero-point energy, which matters with so much hydrogen, and in our tests those of compounds rich in N–H bonds lay 0.06 to 0.19 eV per atom below their measured enthalpies.", "The cohesive energy is relative to free atoms, and not to free molecules.", "An organic compound can lie far above the hull and still keep, since its bonds change only over high barriers.", "The groups are judged by their atoms' distances, and leave out bonds to metals.", "A label such as C1 counts that element's sites, in the structure's order.", "The formation energy is relative to graphite, H₂ molecules, O₂ molecules, N₂ molecules, Cl₂ molecules and F₂ molecules.", "Our list of phases has no other structure of this formula, so none was compared.", "In a crystal of molecules, the gap in r²SCAN+rVV10 was typically 35 to 45% narrower than by G₀W₀ in our tests."], "structure": {"cell": {"a": 18.571, "b": 3.741, "c": 14.762, "beta": 100.84}, "sites": [["C", "4a", 0, -0.0003, 0], ["C", "4a", 0.0082, 0.0204, 0.3487], ["C", "4a", 0.1623, 0.3999, 0.0653], ["C", "4a", 0.1696, 0.3388, 0.1587], ["C", "4a", 0.2175, 0.2773, 0.0222], ["C", "4a", 0.2294, 0.1641, 0.2092], ["C", "4a", 0.2794, 0.0965, 0.0699], ["C", "4a", 0.2841, 0.0427, 0.1647], ["C", "4a", 0.3954, 0.2007, 0.553], ["C", "4a", 0.4343, 0.3131, 0.4775], ["C", "4a", 0.4421, 0.3339, 0.3259], ["H", "4a", 0.0223, 0.0659, 0.5715], ["H", "4a", 0.0376, 0.1044, 0.2954], ["H", "4a", 0.1164, 0.4547, 0.5258], ["H", "4a", 0.2333, 0.1205, 0.2823], ["H", "4a", 0.3304, 0.1027, 0.7025], ["H", "4a", 0.32, 0.0032, 0.9512], ["H", "4a", 0.4198, 0.2699, 0.2546], ["O", "4a", 0.4208, 0.2657, 0.6341], ["N", "4a", 0.0369, 0.1053, 0.4356], ["N", "4a", 0.3315, 0.0262, 0.5209], ["N", "4a", 0.405, 0.2308, 0.3901], ["Cl", "4a", 0.2085, 0.3572, 0.9049], ["F", "4a", 0.1161, 0.4589, 0.2018]], "relaxed_in": "r²SCAN+rVV10", "before_relaxation": {"source": "a measured one from the Crystallography Open Database", "space_group": "Cc", "cell": {"a": 18.733, "b": 3.85, "c": 14.839, "beta": 99.47}, "sites": [["C", "4a", 0, 0.0059, 0], ["C", "4a", 0.0099, 0.0259, 0.3498], ["C", "4a", 0.1646, 0.403, 0.0632], ["C", "4a", 0.1703, 0.3467, 0.1557], ["C", "4a", 0.2204, 0.2781, 0.0208], ["C", "4a", 0.2281, 0.1759, 0.2065], ["C", "4a", 0.2802, 0.1006, 0.0688], ["C", "4a", 0.2833, 0.0524, 0.1627], ["C", "4a", 0.3955, 0.1966, 0.5522], ["C", "4a", 0.4355, 0.3121, 0.4773], ["C", "4a", 0.445, 0.3435, 0.3269], ["H", "4a", 0.0177, 0.0424, 0.5624], ["H", "4a", 0.0349, 0.0975, 0.3024], ["H", "4a", 0.1243, 0.4781, 0.5297], ["H", "4a", 0.2302, 0.1432, 0.2703], ["H", "4a", 0.3233, 0.0657, 0.6969], ["H", "4a", 0.3236, 0.0026, 0.96], ["H", "4a", 0.4272, 0.2946, 0.2645], ["O", "4a", 0.4191, 0.2537, 0.6325], ["N", "4a", 0.0379, 0.1033, 0.4363], ["N", "4a", 0.3328, 0.0244, 0.5197], ["N", "4a", 0.4071, 0.2356, 0.3906], ["Cl", "4a", 0.2138, 0.3475, 0.9043], ["F", "4a", 0.1163, 0.468, 0.1985]]}}, "values": {"formation_energy_eV_per_atom": -0.161, "energy_above_hull_meV_per_atom": 317, "cohesive_energy_eV_per_atom": 5.19, "band_gap_eV": 2.51, "gap_is_direct": true, "least_direct_gap_eV": 2.51, "density_g_per_cm3": 1.66, "volume_Å3_per_atom": 10.49, "magnetic_order": "none", "covalent_groups_of_non_metals_per_formula_unit": {"C11H7ClFN3O": 1}, "dimensions_of_bonding": 0, "is_polar": true, "nearest_neighbours_Å": {"H–N": 1.02, "C–H": 1.08, "C–O": 1.23, "C–N": 1.33, "C–F": 1.35, "C–C": 1.38, "C–Cl": 1.73}, "neighbours": {"C1, C2 and C11": "1 H at 1.08 to 1.09 Å, 1 N at 1.33 Å and 1 C at 1.39 to 1.40 Å (N–C–C 122°)", "C3, C6 and C8": "1 H at 1.08 Å and 2 C at 1.38 to 1.40 Å (C–C–C 118 to 121°)", "C4": "1 F at 1.35 Å and 2 C at 1.38 Å", "C5": "2 C at 1.38 and 1.40 Å (122° apart) and 1 Cl at 1.73 Å", "C7 and C10": "1 N at 1.34 to 1.39 Å and 2 C at 1.39 to 1.50 Å", "C9": "1 O at 1.23 Å, 1 N at 1.36 Å and 1 C at 1.50 Å", "H1, H2, H3, H4, H5 and H7": "1 C at 1.08 to 1.09 Å", "H6": "1 N at 1.02 Å, facing 1 N at 2.15 Å (N–H···N 110°)", "O": "1 C at 1.23 Å", "N1 and N3": "2 C at 1.33 to 1.34 Å (117° apart)", "N2": "1 H at 1.02 Å and 2 C at 1.36 and 1.39 Å (C–N–C 129°)", "Cl": "1 C at 1.73 Å", "F": "1 C at 1.35 Å"}, "lowest_mixture_of_other_formulas": [{"formula": "C", "share_of_atoms": 0.427}, {"formula": "NH4Cl", "space_group": "P-43m", "share_of_atoms": 0.25, "formation_energy_eV_per_atom": -0.706, "structure_is_from": "the Materials Project"}, {"formula": "NH4HF2", "space_group": "Pmna", "share_of_atoms": 0.167, "formation_energy_eV_per_atom": -1.183, "structure_is_from": "the Materials Project"}, {"formula": "C3H3O3N3", "space_group": "C2/c", "share_of_atoms": 0.083, "formation_energy_eV_per_atom": -0.711, "structure_is_from": "the Materials Project"}, {"formula": "N2", "space_group": "P4_2/mnm", "share_of_atoms": 0.042, "formation_energy_eV_per_atom": -0.047, "structure_is_from": "the Materials Project"}, {"formula": "CO2", "space_group": "Pa-3", "share_of_atoms": 0.031, "formation_energy_eV_per_atom": -1.384, "structure_is_from": "the Materials Project"}], "energy_above_that_mixture_meV_per_atom": 317}, "measured": ["Measured at 120 K: a = 18.733 Å, b = 3.850 Å, c = 14.839 Å and β = 99.47° (Wardell et al., Acta Crystallographica B, 2008; COD 2103067). The relaxed volume is 4.6% smaller. In the measured cell, the relaxed fractional coordinates put every atom but H within 0.09 Å of its measured place, and every H within 0.22 Å. A measured place of H is often rough, above all where it was found with X-rays, which hardly see H and put it too near the atom that it is bonded to.", "Measured: volume 11.00 Å³/atom (120 K, diffraction)."], "notes_on_the_results": {"notes": ["DFT reaches this structure both by itself and after a learned potential has taken the relaxation's first steps. No distortion of lower symmetry was looked for, except any that an order of spins or orbitals brings, so the crystal may be unstable against one.", "The strongest bonds, judged by their lengths, form separate C₁₁H₇ON₃ClF groups, and the shortest contact between those is H–H at 2.19 Å. Between atoms other than H it is C–O at 3.16 Å.", "No moments survive from a start with parallel spins.", "The band gap is direct, at Γ."]}, "run_times": {"relaxation_and_ground_state": ["The learned potential PET-MAD, first guess at the structure, which DFT may not use (48 atoms): 31 s on 4 vCPUs (AMD EPYC).", "r²SCAN+rVV10 single point, 2 runs (48 atoms, 24 k-points, spin-polarised): 20 to 40 s each on 16 vCPUs (Intel Xeon).", "r²SCAN+rVV10 relaxation, 4 runs (48 atoms): from 12 s (24 k-points, 2 steps) to 30 s (24 k-points, 17 steps) on 16 vCPUs, summing to 98 s.", "r²SCAN+rVV10 single point with band energies, 2 runs (48 atoms, 24 k-points): 13 s (bands at 5 k-points) and 14 s (bands at 62 k-points) on 16 vCPUs.", "Together these used 51 vCPU-minutes."]}}